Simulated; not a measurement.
{"formula": "Rb2AmCl6", "space_group": "I4/m", "property": "band gap", "method": {"name": "HSE06, without phonons or spin–orbit coupling", "program": "our DFT code", "known_error": "We have no test on such magnets, and in our tests on four magnetic dioxides of actinides HSE06 missed the measured gap by 0.3 eV on average."}, "notes": ["Whether the gap is direct is judged in the zone of the magnetic cell, which is 4 times as large as the crystal's primitive cell and folds its bands.", "With americium this gap may depend on the code: in our one test, of its diiodide, VASP's was 0.4 eV narrower than our DFT code's.", "HSE06 with spin–orbit coupling isn't set up here for magnets.", "Spin–orbit coupling, which is left out, splits a partly filled f shell, and may change this gap markedly.", "The remaining notes are on the crystal's structure and ground state.", "Nearly all the compounds of Am from which the hull is built are copies of like elements' compounds, so a missing competing phase is likelier than usual.", "A partly filled 5f shell has several states in r²SCAN, and a calculation can end in one that is up to 0.1 eV per atom above the lowest, with another gap and another ranking of the magnetic orders. An order of the 5f electrons can distort a crystal far more here than it really does: in our tests it strained a cubic one by 3.5%. In our tests against measurement, r²SCAN bound trivalent americium too weakly, by about 0.8 eV for each Am atom, and tetravalent by 0.4. So it can make americium divalent where it really isn't.", "r²SCAN puts the filled 5f levels of americium too high and the empty ones too low, so the real gap may be much wider than r²SCAN's, as it was by 1.5 to 2 eV in our tests of three dioxides.", "The ground state's band edges weren't searched for again with spin–orbit coupling, so its gap with that may be too wide. The ground state's two gaps alone don't show whether spin–orbit coupling has inverted the bands.", "r²SCAN+rVV10 can choose the wrong magnetic order, or give one to a crystal that really has none."], "caution": "The crystal's structure or ground state is in some doubt; see the notes after the results.", "values": {"band_gap_eV": 1.82, "gap_type": "indirect, but nearly direct", "least_direct_gap_eV": 1.84, "band_gap_with_spin_orbit_eV": null}, "structure": {"cell": {"a": 7.049, "c": 10.832}, "sites": [["Rb", "4d", 0, 0.5, 0.25], ["Am", "2a", 0, 0, 0], ["Cl", "4e", 0, 0, 0.2443], ["Cl", "8h", 0.2102, 0.2963, 0]], "relaxed_in": "r²SCAN+rVV10", "starting_structure": "a guess, made by putting other elements into another crystal's structure, with its cell estimated from like compounds, by learned potentials and a fit to DFT's volumes"}, "ground_state": {"method": "r²SCAN+rVV10", "program": "our DFT code", "energy_above_hull_meV_per_atom": 14, "band_gap_eV": 0.63, "band_gap_with_spin_orbit_eV": 0.36, "magnetic_order": "antiferromagnetic"}, "notes_on_the_results": {"notes": ["The remaining notes are on the crystal's structure and ground state.", "The crystal's relaxation began in space group C2/m with 9 atoms in the primitive cell, and ended within 0.03 Å of the higher symmetry of space group I4/m.", "The ground state's moments on americium are the spins alone, without the orbital moments that spin–orbit coupling brings. The real moments on americium, and their order, may be quite different, or they may vanish."]}, "run_times": {"this_property": ["Our DFT code, HSE06 single point with band energies, 2 runs (36 atoms, 9 k-points, bands at 7 k-points, spin-polarised): 41 to 43 min each on 32 vCPUs (Intel Xeon).", "Our DFT code, PBEsol+U single point, 2 runs (36 atoms, 4 k-points, spin-polarised): 1.8 to 2.7 min each on 4 vCPUs (Intel Xeon).", "Our DFT code, PBEsol+U search for the lowest filling of the orbitals (36 atoms, 4 k-points, spin-polarised, light settings): 20 min on 4 vCPUs (Intel Xeon).", "Together these used 46 vCPU-hours."]}}